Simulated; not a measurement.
{"formula": "Ba3NpN4", "space_group": "Pmn2_1", "property": "magnetic ground state among collinear orders", "method": {"name": "r²SCAN", "program": "dft", "known_error": "On compounds of Ce, Yb and the actinides in our tests, it told rightly whether a magnet has a net moment or is an antiferromagnet in 29 of 41, and gave moments to 30 of 43 that have no magnetic order."}, "notes": ["The moments are spins alone, and a site's is that within a sphere whose radius is about 0.4 of its atom's shortest bond.", "A label such as N3 counts that element's sites, in the structure's order.", "The values with spin–orbit coupling rest on a further run, with no atom moved and the spins started along c. All the others leave it out. A small change in an actinide's spin doesn't show that the coupling matters little.", "A partly filled 5f shell has several states in r²SCAN, and a calculation can end in one that is up to 0.1 eV per atom above the lowest, with another gap and another ranking of the magnetic orders.", "The moments on neptunium are the spins alone, without the orbital moment, which opposes the spin and is usually as large or larger. The real moments on neptunium, and their order, may be quite different, or they may vanish.", "r²SCAN puts the filled 5f levels of neptunium too high and the empty ones too low, so the real gap may be much wider than r²SCAN's.", "With spin–orbit coupling a gap in r²SCAN is usually too narrow, so it needn't be nearer the real one than the gap without."], "caution": "Some of these results are doubtful; see the notes after them.", "structure": {"cell": {"a": 10.995, "b": 5.489, "c": 5.462}, "sites": [["Ba", "2a", 0, 0.243, 0], ["Ba", "4b", 0.2498, 0.7459, 0.0008], ["Np", "2a", 0, 0.7292, 0.5187], ["N", "2a", 0, 0.3449, 0.4955], ["N", "2a", 0, 0.7347, 0.9063], ["N", "4b", 0.1804, 0.753, 0.4995]], "relaxed_in": "r²SCAN", "starting_structure": "a calculated one from the Alexandria database"}, "values": {"magnetic_order": "antiferromagnetic", "kind_of_order_is_decided_in_this_method": true, "net_moment_μB_per_formula_unit": 0.0, "site_moments_μB": {"Np": [1.01, -1.01], "N3": [0.05, -0.05]}, "with_spin_orbit": {"sizes_of_spin_moments_μB": {"Np": 0.92}}, "without_it_on_the_same_k_points": {"sizes_of_spin_moments_μB": {"Np": 1.01}}, "list_of_orders": [{"order": "the ground state's order (spins opposed in all of the Np–Np pairs at 5.46 Å, all at 5.49 Å and half at 6.63 Å)", "energy_meV_per_magnetic_atom": -8.7}, {"order": "spins opposed in all of the Np–Np pairs at 5.46 Å, none at 5.49 Å and half at 6.63 Å", "energy_meV_per_magnetic_atom": -4.6}, {"order": "spins opposed in none of the Np–Np pairs at 5.46 Å, all at 5.49 Å and half at 6.63 Å", "energy_meV_per_magnetic_atom": -4.4}, {"order": "spins opposed in none of the Np–Np pairs at 5.46 Å, all at 5.49 Å and none at 6.63 Å", "energy_meV_per_magnetic_atom": -4.1}, {"order": "parallel spins", "energy_meV_per_magnetic_atom": 0}]}, "ground_state": {"method": "r²SCAN", "program": "dft", "energy_above_hull_meV_per_atom": 6}, "notes_on_the_results": {"notes": ["By their coarse meshes of k-points, the list's energies can be several meV off.", "Spins are opposed in all of the Np–Np pairs at 5.46 Å and in all at 5.49 Å. The spins form alternating (011) layers, 3.9 Å apart.", "This is the lowest state found from nine collinear starts. The list's distances and energies, per Np, are from rougher runs with fewer k-points, on the structure relaxed from parallel spins. With the full k-points, and relaxed only where that promised a gain, this state lies 8.7 meV per Np below parallel spins. Relaxing this order promised next to no gain, so its structure is the one to which the parallel start relaxed. The list leaves out further states, from −3.9 up."]}}